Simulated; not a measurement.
{"formula": "MnF3", "space_group": "Pm-3m", "property": "plasma frequency and Fermi velocity", "method": {"name": "r²SCAN+U (U = 1.7 eV on Mn)", "program": "The DFT code and BoltzTraP2 26.3.1", "known_error": "In our tests on 28 metals, its plasma frequencies missed the measured ones by 13% in the median and were mostly too high, most of all in the magnets Fe and FeSn, at 1.7 and 2.6 times the measured."}, "notes": ["BoltzTraP2 interpolated the bands from 371 irreducible k-points. The sums over the Fermi surface are at 300 K, without spin–orbit coupling. The plasma frequency is Drude's, unscreened. All electrons are taken to have one mean free path λ, which isn't calculated. Correlations that make electrons heavier are left out.", "These figures depend on the U, and this method can leave a real Mott insulator metallic.", "These are the figures of the magnetic order that is given, and can change much with that order.", "The remaining notes are on the crystal's structure and ground state.", "r²SCAN+U can choose the wrong magnetic order, or give one to a crystal that really has none."], "caution": "The crystal's structure or ground state is in some doubt; see the notes after the results.", "structure": {"cell": {"a": 3.837}, "sites": [["Mn", "1a", 0, 0, 0], ["F", "3d", 0.5, 0, 0]], "relaxed_in": "r²SCAN+U (U = 1.7 eV on Mn)", "starting_structure": "a calculated one from the Open Quantum Materials Database"}, "values": {"plasma_frequency_eV": 3.15, "rms_fermi_velocity_1e5_m_per_s": 6.5, "resistivity_times_mean_free_path_1e-16_ohm_m2": 33.1, "spin_polarisation_of_current_percent": 100}, "ground_state": {"method": "r²SCAN+U", "program": "dft", "energy_above_hull_meV_per_atom": 23, "magnetic_order": "ferromagnetic", "kind_of_order_is_decided_in_this_method": false}, "notes_on_the_results": {"notes": ["The mean plasma frequency is 3.15 eV for the majority spin and 0.00 eV for the minority spin, which add in squares. In these sums the two spins have 0.13 and 0.00 states per eV and atom. With one relaxation time, the current's spin polarisation is 100%, in favour of the majority spin.", "The remaining notes are on the crystal's structure and ground state.", "The crystal's relaxation began in space group P321 with 12 atoms in the primitive cell, and ended within 0.03 Å of the higher symmetry of space group Pm-3m.", "The crystal lies 23 meV per atom above another structure of this formula, a measured one (COD 2310706) in space group C2/c.", "The Mn ions lie on a symmetry axis and, by a rough count from the net moment, may have their d level partly filled, and no run started from a Jahn–Teller distortion that alternates from ion to ion. So r²SCAN+U could have missed a gap that needs such a distortion, or an order of the orbitals or charges.", "The crystal comes out as a metal with its U, which suits insulators: a U favours moments, and an order of charges or orbitals that would open a gap can be missed."]}, "run_times": {"this_property": ["r²SCAN+U single point with band energies, 3 runs (4 atoms, 3,456 k-points, spin-polarised): from 13 s (bands at 371 k-points) to 14 s (bands at 144 k-points) on 16 vCPUs (Intel Xeon), summing to 40 s.", "BoltzTraP2, band interpolation and Boltzmann transport, 2 runs (4 atoms, 2 bands): 6 s (144 irreducible k-points) and 6 s (371 irreducible k-points) on 4 vCPUs (Intel Xeon).", "Together these used 11 vCPU-minutes."]}}